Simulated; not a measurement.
{"formula": "NbBi", "space_group": "Pmma", "property": "plasma frequency and Fermi velocity", "method": {"name": "r²SCAN+rVV10", "program": "The DFT code and BoltzTraP2 26.3.1", "known_error": "In our tests on 28 metals, its plasma frequencies missed the measured ones by 13% in the median and were mostly too high, most of all in the magnets Fe and FeSn, at 1.7 and 2.6 times the measured."}, "notes": ["BoltzTraP2 interpolated the bands from 1170 irreducible k-points. The sums over the Fermi surface are at 300 K, without spin–orbit coupling. The plasma frequency is Drude's, unscreened. All electrons are taken to have one mean free path λ, which isn't calculated. Correlations that make electrons heavier are left out."], "caution": "The crystal's structure or ground state is in some doubt; see the notes after the results.", "values": {"plasma_frequency_eV": 3.74, "rms_fermi_velocity_1e5_m_per_s": 4.85, "resistivity_times_mean_free_path_1e-16_ohm_m2": 18.5, "lowest_plasma_frequency_eV": 2.84, "highest_plasma_frequency_eV": 4.32, "resistivity_times_mean_free_path_along_best_axis_1e-16_ohm_m2": 15.3, "resistivity_times_mean_free_path_along_worst_axis_1e-16_ohm_m2": 29.9}, "structure": {"cell": {"a": 5.62, "b": 4.604, "c": 7.794}, "sites": [["Nb", "2a", 0, 0, 0], ["Nb", "2f", 0.25, 0.5, 0.1189], ["Bi", "2e", 0.25, 0, 0.3556], ["Bi", "2f", 0.25, 0.5, 0.7489]], "relaxed_in": "r²SCAN+rVV10", "starting_structure": "a calculated one from the Open Quantum Materials Database"}, "ground_state": {"method": "r²SCAN+rVV10", "program": "dft", "energy_above_hull_meV_per_atom": 90, "magnetic_order": "none"}, "notes_on_the_results": {"notes": ["The plasma frequency is 4.32 eV along a, 3.90 along b and 2.84 along c, with a root mean square of 3.74. On their own k-mesh, these sums have 0.57 states per eV and atom at the Fermi level.", "The resistivity times λ is 15.3 × 10⁻¹⁶ Ω m² along b, 15.8 along a and 29.9 along c, with a harmonic mean of 18.5.", "The remaining notes are on the crystal's structure and ground state.", "Another structure of this formula, one from our own calculations in space group P4/nmm, lies 88 meV per atom below the crystal."]}, "run_times": {"this_property": ["r²SCAN+rVV10 single point with band energies, 7 runs (8 atoms, 224 k-points): from 9 s (bands at 72 k-points) to 27 s (bands at 1,170 k-points) on 16 vCPUs (AMD EPYC), summing to 1.7 min.", "BoltzTraP2, band interpolation and Boltzmann transport, 4 runs (8 atoms): from 4 s (5 bands, 72 irreducible k-points) to 9 s (4 bands, 1,170 irreducible k-points) on 4 vCPUs, summing to 23 s.", "Together these used 29 vCPU-minutes."]}}